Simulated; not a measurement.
{"formula": "Y3Au3Sb4", "space_group": "I-43d", "property": "surface energy and band edges", "of": {"face": "(2 1 1)", "terminations": ["Sb, with Y at 0.20 Å beneath it as cut", "Y, with Sb at 0.50 Å beneath it as cut"]}, "method": {"name": "r²SCAN on a slab", "program": "dft"}, "notes": ["The cut breaks 16.6 Y–Sb (3.39 to 3.47 Å) and 5.0 Au–Sb (2.78 Å) bonds per nm², besides 6.7 Y–Au (3.03 Å) contacts, for the two new faces together.", "The slab's two sides differ, so its energy and stress are their means, and any pair of numbers is in the order of the terminations.", "The slab is bare and stoichiometric. A learned potential (PET-OMat) chose its cut.", "The values leave out spin–orbit coupling."], "caution": "Some of these results are doubtful; see the notes after them.", "structure": {"cell": {"a": 9.908}, "sites": [["Y", "12a", 0.375, 0, 0.25], ["Au", "12b", 0.875, 0, 0.25], ["Sb", "16c", 0.0867, 0.0867, 0.0867]], "relaxed_in": "r²SCAN", "starting_structure": "a measured one from the Crystallography Open Database", "slab": {"atoms": 100, "thickness_A": 20.2, "surface_cell": {"a": 8.58, "b": 14.01, "gamma": 90.0}}}, "values": {"mean_surface_energy_J_per_m2": null, "ionisation_energy_eV": null, "electron_affinity_eV": null}, "ground_state": {"method": "r²SCAN", "program": "dft", "energy_above_hull_meV_per_atom": 0, "magnetic_order": "none"}, "notes_on_the_results": {"notes": ["As cut, the slab has an electric field inside, from a polar cut or from charge that passes between its sides, and it wasn't relaxed. Another termination of this face needn't have one. Such a field tilts a slab's levels, and makes its energy depend on its thickness. So its figures are unreliable, and none is given as a value.", "The remaining notes are on the crystal's structure and ground state.", "Without spin–orbit coupling, a narrow gap in r²SCAN of a compound of Sb, Te, Hg or Tl can be too wide as well as too narrow."], "on_the_method": {"known_error": "None applies, since it gives no value."}}, "run_times": {"this_property": ["The learned potential PET-OMat, first guess at the structure, which DFT may not use (20 atoms): 9 s on 4 vCPUs (AMD EPYC).", "The learned potential PET-OMat, screening and relaxations of candidate slabs, 3 runs (at most 128 atoms): from 99 s (1 face) to 4.4 min (7 faces) on 16 vCPUs (AMD EPYC), summing to 7.7 min.", "r²SCAN single point, 26 runs: from 31 s (20 atoms, 72 k-points) to 6.2 min (100 atoms, 28 k-points, cell with vacuum) on 16 vCPUs (AMD EPYC), summing to 60 min.", "r²SCAN single point, 3 runs: from 46 s (20 atoms, 63 k-points) to 57 s (40 atoms, 4 k-points, cell with vacuum) on 4 vCPUs (AMD EPYC), summing to 2.7 min.", "r²SCAN relaxation in a fixed cell, 13 runs (cell with vacuum): from 53 s (40 atoms, 9 k-points, 7 steps) to 7.3 min (100 atoms, 15 k-points, 7 steps) on 16 vCPUs (AMD EPYC), summing to 43 min.", "HSE06 single point with band energies (20 atoms, 32 k-points, bands at 1 k-point): 1.8 min on 16 vCPUs (AMD EPYC).", "r²SCAN single point with band energies (20 atoms, 32 k-points, bands at 1 k-point): 14 s on 4 vCPUs (AMD EPYC).", "r²SCAN single point with band energies, 2 runs (cell with vacuum): 2.8 min (60 atoms, 16 k-points, bands at 20 k-points) and 4.2 min (100 atoms, 9 k-points, bands at 14 k-points) on 16 vCPUs (AMD EPYC).", "HSE06 single point, 5 runs (cell with vacuum): from 67 s (40 atoms, 4 k-points) to 9.3 min (60 atoms, 9 k-points) on 16 vCPUs (AMD EPYC), summing to 28 min.", "Together these used 39 vCPU-hours.", "These runs were for 6 cuts of its faces together."]}}